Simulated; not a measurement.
{"formula": "MnPd3Te8", "space_group": "C2/m", "property": "magnetic ground state among collinear orders", "method": {"name": "r²SCAN+rVV10", "program": "dft", "known_error": "On metals of V to Ni other than oxides and halides in our tests, it told rightly whether a magnet has a net moment or is an antiferromagnet in 82 of 96, made strong magnets' net moments 14% too large on average, and gave moments to 13 of 22 that have no magnetic order. Its competing phases and elements may have used any of our builds. Put on one zero, their energies agreed within 0.13 meV per atom in nine of ten, but about one magnetic run in fifty ended in another state."}, "notes": ["The moments are spins alone, and a site's is that within a sphere whose radius is about 0.4 of its atom's shortest bond.", "A label such as Pd1 counts that element's sites, in the structure's order.", "The values with spin–orbit coupling rest on a further run, with no atom moved and the spins started along c. All the others leave it out.", "Plain r²SCAN's moments in the antiferromagnetic metals that we tested were about right where the measured ones are large, but 1 to 2 μB too high where those are about 2 μB or less. Plain r²SCAN also gives moments, small or large, to many metals that have no magnetic order."], "caution": "Some of these results are doubtful; see the notes after them.", "values": {"magnetic_order": "antiferromagnetic", "kind_of_order_is_decided_in_this_method": false, "net_moment_μB_per_formula_unit": 0.0, "site_moments_μB": {"Mn": [3.72, -3.72], "Pd1": [0.03, -0.03], "Te1": [0.08, -0.08], "Te3": [0.06, -0.06]}, "with_spin_orbit": {"sizes_of_spin_moments_μB": {"Mn": 3.72}}, "without_it_on_the_same_k_points": {"sizes_of_spin_moments_μB": {"Mn": 3.71}}, "list_of_orders": [{"order": "the ground state's order (spins opposed in all of the Mn–Mn pairs at 6.66 Å and all at 8.07 Å)", "energy_meV_per_magnetic_atom": -1.6}, {"order": "parallel spins", "energy_meV_per_magnetic_atom": 0}, {"order": "spins opposed in half of the Mn–Mn pairs at 6.66 Å and half at 8.07 Å", "energy_meV_per_magnetic_atom": 6.5}, {"order": "spins opposed in none of the Mn–Mn pairs at 6.66 Å and all at 8.07 Å", "energy_meV_per_magnetic_atom": 8.9}]}, "structure": {"cell": {"a": 10.589, "b": 8.085, "c": 8.764, "beta": 127.1}, "sites": [["Mn", "2a", 0, 0, 0], ["Pd", "2b", 0, 0.5, 0], ["Pd", "4f", 0.25, 0.25, 0.5], ["Te", "4i", 0.0387, 0, 0.3369], ["Te", "4i", 0.4634, 0, 0.6655], ["Te", "8j", 0.2158, 0.2506, 0.1661]], "relaxed_in": "r²SCAN+rVV10", "starting_structure": "a calculated one from the Alexandria database"}, "ground_state": {"method": "r²SCAN+rVV10", "program": "dft", "energy_above_hull_meV_per_atom": 18}, "notes_on_the_results": {"notes": ["By their coarse meshes of k-points, the list's energies can be several meV off.", "The magnetic order is undecided, since the lowest states are too close to rank with confidence. One of them has a net moment of 3.5 μB per formula unit, and the values are for another. Spins are opposed in all of the Mn–Mn pairs at 6.66 Å and in 2/3 at 8.08 Å. The spins form alternating (100) layers, 4.2 Å apart. With its spins parallel, the net moment is 3.51 μB per formula unit, which counts the spin outside the spheres too.", "This is the lowest state found from five collinear starts. The list's distances and energies, per Mn, are from rougher runs with fewer k-points, on the structure relaxed from parallel spins. With the two compared states relaxed and with the full k-points, this state lies 1.9 meV per Mn below parallel spins. The list leaves out further states, from +13.4 up."]}}